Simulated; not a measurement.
{"formula": "BaMnO2", "space_group": "Pnma", "property": "magnetic ground state among collinear orders", "method": {"name": "r²SCAN+U (U = 1.7 eV on Mn)", "program": "dft", "known_error": "On oxides and halides with a U in our tests, it told rightly whether a magnet has a net moment or is an antiferromagnet in 158 of 184, missed measured ordered moments by 0.3 μB on average, and gave an order to 10 of 11 that really have none. Its competing phases and elements may have used any of our builds. Put on one zero, their energies agreed within 0.13 meV per atom in nine of ten, but about one magnetic run in fifty ended in another state."}, "notes": ["The moments are spins alone, and a site's is that within a sphere whose radius is about 0.4 of its atom's shortest bond.", "A label such as Mn1 counts that element's sites, in the structure's order.", "A real form can lie above another if it is made at high pressure or temperature. DFT can also misrank two forms, as r²SCAN puts rutile above anatase, and hcp Co above bcc.", "In our tests on oxides of divalent Mn or Ni, the gap in r²SCAN with a U was mostly too narrow, by up to 1.8 eV."], "caution": "Some of these results are doubtful; see the notes after them.", "structure": {"cell": {"a": 10.316, "b": 9.456, "c": 11.258}, "sites": [["Ba", "4c", 0.0687, 0.25, 0.3776], ["Ba", "4c", 0.0823, 0.25, 0.866], ["Ba", "8d", 0.2304, 0.0185, 0.1221], ["Mn", "8d", 0.0819, 0.6066, 0.8664], ["Mn", "8d", 0.1061, 0.6114, 0.3645], ["O", "4a", 0, 0, 0], ["O", "4c", 0.0587, 0.25, 0.1451], ["O", "4c", 0.3219, 0.25, 0.7342], ["O", "4c", 0.3513, 0.25, 0.9968], ["O", "8d", 0.0341, 0.0129, 0.7189], ["O", "8d", 0.2387, 0.044, 0.3862]], "relaxed_in": "r²SCAN+U (U = 1.7 eV on Mn)", "starting_structure": "a calculated one from the Materials Project"}, "values": {"magnetic_order": "antiferromagnetic", "kind_of_order_is_decided_in_this_method": true, "net_moment_μB_per_formula_unit": 0.0, "site_moments_μB": {"Mn1": [3.67, -3.67], "Mn2": [3.75, -3.75], "O6": [0.03, -0.03]}, "list_of_orders": [{"order": "the ground state's order (spins opposed in all of the Mn2–Mn2 pairs at 2.62 Å, all of the Mn1–Mn2 pairs at 3.82 Å, all at 3.84 Å and all of the Mn1–Mn1 pairs at 4.00 Å)", "energy_meV_per_magnetic_atom": -253}, {"order": "spins opposed in all of the Mn2–Mn2 pairs at 2.62 Å, half of the Mn1–Mn2 pairs at 3.82 Å, all at 3.84 Å and all of the Mn1–Mn1 pairs at 4.00 Å", "energy_meV_per_magnetic_atom": -243}, {"order": "spins opposed in all of the Mn2–Mn2 pairs at 2.62 Å, all of the Mn1–Mn2 pairs at 3.82 Å, all at 3.84 Å and half of the Mn1–Mn1 pairs at 4.00 Å", "energy_meV_per_magnetic_atom": -242}, {"order": "parallel spins", "energy_meV_per_magnetic_atom": 0}]}, "ground_state": {"method": "r²SCAN+U", "program": "dft", "energy_above_hull_meV_per_atom": 8}, "notes_on_the_results": {"notes": ["By their coarse meshes of k-points, the list's energies can be several meV off.", "The crystal lies 8 meV per atom above another structure of this formula, one built by analogy with a form of BaCoO₂, in space group P3_121.", "Spins are opposed in all of the Mn2–Mn2 pairs at 2.62 Å and in all of the Mn1–Mn1 pairs at 2.71 Å. The spins form alternating (010) layers, 2.1 to 2.7 Å apart. The pairs that O bridges at over 140° are Mn–O–Mn at 3.82 to 4.00 Å (145 to 180°), all opposed.", "This is the lowest state found from 96 collinear starts. The list's distances and energies, per Mn, are from rougher runs with fewer k-points, on one structure close to the final one. With the two compared states relaxed and with the full k-points, this state lies 202 meV per Mn below parallel spins. The list leaves out further states, from −239 up. In the list, the state at 0 is a metal."]}}